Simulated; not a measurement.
{"formula": "DyMgSn", "space_group": "I4/mmm", "property": "orbital make-up of the electronic states", "method": {"name": "r²SCAN, with Löwdin's projections of the states", "program": "our DFT code", "known_error": "In our tests on 61 crystals, our DFT code and VASP agreed within 0.05 eV on a centre and 1 point on a share nine times in ten, but another choice of orbitals often changes a share by 10 to 60% of itself, and typically moves a centre by 0.1 eV, or by 0.3 for an early metal's d and 0.7 for a metal's p."}, "notes": ["Our DFT code projects the states on free atoms' orbitals, made orthogonal by Löwdin's method, and our own script averages over energy, so counts and shares are approximate.", "A shell's centre is the mean energy of the middle 80% of its filled states, over all its element's atoms, and its marks are the means around their 10% and 90% points. Its count includes its share of the bonds, so a formally empty shell has one too.", "Energies are from the Fermi level, and states are counted down to −17 eV. A shell may have gaps between its marks, so its centre is a mean and needn't be a level. Weight in a distant band can pull a mark far out, and the centre too.", "Densities of states are of both spins, and are converged to about 5%, except beside narrow peaks and in dips. Those at the Fermi level are averaged over about 0.1 eV, so beside a steep edge they take in its tail.", "The rest of the states lies in shells that aren't named, such as most elements' outer s, or in no orbital, as between the atoms. Most metals' empty p shells aren't projected on, so their neighbours' counts and shares take in part of that weight.", "The d shell of Dy is wide enough to take in part of the neighbours' states, so its weight in the filled states and at the Fermi level can be too high.", "These states are calculated without spin–orbit coupling, which would split Sn 5p.", "The remaining notes are on the crystal's structure and ground state.", "Dy is calculated as trivalent, with its 4f electrons held in the core, so their moment and levels are left out. Its PAW file is pslibrary's, regenerated with an added f projector that was set by agreement with VASP.", "The ground state's values with spin–orbit coupling are our DFT code's without it, plus the changes that VASP finds in r²SCAN, since our DFT code can't add it with our PAW files that hold 4f electrons in the core."], "caution": "The crystal's structure or ground state is in some doubt; see the notes after the results.", "values": {"filled_shells": {"Dy 5d": {"electrons_per_atom": 2.3, "centre_eV": -1.76, "lower_mark_eV": -5.7, "upper_mark_eV": -0.4}, "Sn 5s": {"electrons_per_atom": 1.5, "centre_eV": -7.49, "lower_mark_eV": -8.4, "upper_mark_eV": -4.9}, "Sn 5p": {"electrons_per_atom": 3.5, "centre_eV": -2.13, "lower_mark_eV": -4.0, "upper_mark_eV": -0.8}}, "states_at_the_fermi_level_per_eV_per_atom": 0.33, "mean_states_per_eV_per_atom_in_ranges_from_the_fermi_level": {"−1.5 to 0 eV": 0.63, "−0.3 to 0 eV": 0.32, "0 to 0.3 eV": 0.32, "0 to 1.5 eV": 0.34}, "shares_at_the_fermi_level_percent": {"Dy 5d": 61, "Sn 5p": 23, "Sn 5s": 1, "the rest": 15}, "states_at_the_fermi_level_per_eV_per_atom_of_its_element": {"Dy 5d": 0.6, "Sn 5s": 0.011, "Sn 5p": 0.23}}, "structure": {"cell": {"a": 4.382, "c": 15.848}, "sites": [["Dy", "4e", 0, 0, 0.1662], ["Mg", "4c", 0, 0.5, 0], ["Sn", "4e", 0, 0, 0.3637]], "relaxed_in": "r²SCAN", "starting_structure": "a calculated one from the Materials Project"}, "ground_state": {"method": "r²SCAN", "program": "our DFT code", "energy_above_hull_meV_per_atom": 0, "magnetic_order_without_4f_moments": "none"}, "notes_on_the_results": {"notes": ["Within 1.5 eV of the Fermi level the density of states, per eV and atom and averaged over about 0.1 eV, is highest (0.96) at −1.25 eV. It stays above half of that from −2.23 to −0.58 eV. Within 1.5 eV of the Fermi level it is lowest (0.26) at +0.50 eV.", "The remaining notes are on the crystal's structure and ground state.", "Learned potentials relaxed some other structures of this formula and put them higher, and DFT didn't calculate them, so one may still be lower."]}, "run_times": {"this_property": ["Our DFT code, r²SCAN single point with density of states (6 atoms, 9×9×9 k-mesh, 16×16×16 k-mesh for the density of states): 12 s on 16 vCPUs (AMD EPYC)."]}}